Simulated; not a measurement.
{"material": "amorphous Sc₀.₈Ba₀.₂O₁.₄ on InSb", "family": "amorphous insulators on silicon, germanium and other cubic channels", "design": {"channel": "InSb", "host": "Sc", "guest": "Ba", "share": 0.2, "nitrogen": 0}, "what": "one cell of amorphous Sc₀.₈Ba₀.₂O₁.₄", "formula": "Ba9Sc36O63", "method": "Quenched from the melt with the learned potential PET-MAD, which also gave the vibrations, and relaxed with its cell in r²SCAN (our DFT code). The gap with vibrations is from one snapshot, so its difference from the gap at rest is noisy. A gap is at Γ. It passes over one filled level for every 20 anions, and up to as many empty ones that are spread over fewer than ten atoms. Our DFT code is version 0.2.0, and VASP is version 6.6.1, in our patched build r10. PET-MAD gives forces in two ways, as the gradient of its energy and by a quicker direct prediction, which needn't agree with it. This cell was quenched with the gradient, and the glasses in the method's own check against measurements with the direct forces. The optical permittivity is from r²SCAN in VASP.", "check_against_measurements": {"summary": "This method failed its check, against internal photoemission from one group on 12 channels and photoemission from seven groups on silicon. Between channels, a change in the insulator's conduction edge over the channel's valence edge was 0.68 eV off (root mean square), where 0.5 was allowed and predicting no change gives 0.70. A change of insulator was 0.69 eV off for electrons, against 0.64, and 0.87 for holes, against 0.92. Without silica, both were about twice as far off as predicting no change. Against internal photoemission, the conduction edges of insulators other than silica lay 0.5 eV too low on silicon, on average, and 0.5 eV too high on germanium. Barriers for holes were 0.7 eV too high on average, and Al₂O₃'s and HfO₂'s on silicon 0.9 to 2.3 eV too high. Nine of the alloy channels weren't compared, SiGe among them. The channel's gap, which the barrier for electrons subtracts, is unchecked, as are the density, the permittivity and the bonds.", "properties": {}}, "caveats": ["By our own rule, a cell is partly crystallised if its cations' strongest Bragg peak is over half a perfect crystal's. Glassy ones have 0.15 to 0.4 of it, and some lie between.", "The hybrid's gaps of these glasses can miss those of real films by about 2 eV either way. Silica's is 9.9 eV against a measured 8.9 (Afanas'ev and Stesmans, 2000)."], "quench_ps": 13.8, "partly_crystallised": false, "density_g_cm3": 3.99, "optical_permittivity_zz": 3.808, "gap_ev": {"r2scan": 3.967, "hse06": 4.984, "dielectric_dependent_pbe0": 5.841, "dielectric_dependent_pbe0_with_vibrations": 5.478}, "cations": {"Ba": {"anions_around": 6.111, "median_bond_angstrom": 2.733}, "Sc": {"anions_around": 5.389, "median_bond_angstrom": 2.085}}, "largest_force_left_ev_angstrom": 0.055, "structure_from_learned_potential": {"lattice_angstrom": [[11.723, 0.0, 0.0], [0.0, 11.723, 0.0], [0.0, 0.0, 11.723]], "sites_fractional": [["O", 0.1922, 0.4283, 0.9487], ["Ba", 0.9022, 0.9071, 0.7709], ["O", 0.1631, 0.3974, 0.579], ["O", 0.4745, 0.9621, 0.0547], ["Sc", 0.5639, 0.5658, 0.1278], ["Ba", 0.9836, 0.7603, 0.1978], ["O", 0.7321, 0.8467, 0.1519], ["Sc", 0.9178, 0.8996, 0.4895], ["Ba", 0.5633, 0.9071, 0.7698], ["O", 0.2509, 0.5773, 0.6843], ["O", 0.0339, 0.1905, 0.3113], ["Sc", 0.7856, 0.9749, 0.2497], ["Sc", 0.5516, 0.8421, 0.1418], ["O", 0.0878, 0.8613, 0.3917], ["O", 0.0132, 0.5779, 0.7749], ["O", 0.8526, 0.2971, 0.0273], ["Sc", 0.273, 0.5186, 0.5099], ["Sc", 0.0386, 0.0161, 0.0064], ["O", 0.5838, 0.7407, 0.4825], ["O", 0.6476, 0.3242, 0.5345], ["O", 0.3147, 0.3313, 0.7868], ["O", 0.2135, 0.8054, 0.647], ["O", 0.5252, 0.6567, 0.7244], ["O", 0.0785, 0.1883, 0.026], ["O", 0.2677, 0.1001, 0.8597], ["Sc", 0.4808, 0.1332, 0.008], ["Sc", 0.7277, 0.6639, 0.3725], ["O", 0.7967, 0.8205, 0.3827], ["O", 0.1204, 0.9503, 0.1455], ["O", 0.7184, 0.0701, 0.3979], ["O", 0.9376, 0.0712, 0.5468], ["O", 0.7137, 0.9633, 0.9242], ["O", 0.3528, 0.878, 0.4353], ["Sc", 0.4581, 0.7684, 0.3601], ["Sc", 0.852, 0.4497, 0.1503], ["Sc", 0.6495, 0.2779, 0.1706], ["Sc", 0.2363, 0.9433, 0.7648], ["O", 0.9733, 0.788, 0.6054], ["O", 0.5976, 0.3681, 0.3147], ["O", 0.4103, 0.7431, 0.1926], ["Sc", 0.2083, 0.2478, 0.925], ["O", 0.2988, 0.0663, 0.6409], ["Sc", 0.0909, 0.6792, 0.6523], ["Sc", 0.1784, 0.4322, 0.7501], ["O", 0.5336, 0.9993, 0.562], ["O", 0.7681, 0.515, 0.8612], ["O", 0.9294, 0.9966, 0.3338], ["O", 0.0742, 0.2931, 0.7902], ["Sc", 0.7665, 0.0988, 0.0076], ["Ba", 0.8567, 0.4492, 0.6643], ["O", 0.4954, 0.1887, 0.1829], ["Sc", 0.3116, 0.5821, 0.2438], ["Sc", 0.9628, 0.2245, 0.1589], ["Ba", 0.2811, 0.825, 0.0336], ["O", 0.3589, 0.8472, 0.8245], ["O", 0.6908, 0.0994, 0.1769], ["Sc", 0.8973, 0.6317, 0.8918], ["Sc", 0.7532, 0.8142, 0.9878], ["O", 0.7636, 0.9224, 0.6007], ["Sc", 0.6528, 0.9103, 0.4803], ["O", 0.7937, 0.289, 0.7982], ["O", 0.92, 0.7861, 0.9801], ["Sc", 0.5641, 0.5956, 0.5687], ["Sc", 0.7483, 0.3935, 0.4021], ["O", 0.9384, 0.5607, 0.0438], ["O", 0.5566, 0.9167, 0.3057], ["O", 0.0249, 0.3919, 0.169], ["Sc", 0.379, 0.4452, 0.9569], ["Sc", 0.7005, 0.3674, 0.9274], ["O", 0.6023, 0.7014, 0.0172], ["O", 0.4536, 0.1777, 0.4164], ["Ba", 0.7083, 0.1474, 0.6417], ["O", 0.4083, 0.4935, 0.128], ["O", 0.5486, 0.461, 0.9149], ["O", 0.8352, 0.5397, 0.2994], ["Sc", 0.6214, 0.6135, 0.8647], ["Ba", 0.1184, 0.1852, 0.5796], ["Sc", 0.0979, 0.5025, 0.0656], ["Ba", 0.0413, 0.4428, 0.3834], ["Sc", 0.2145, 0.7845, 0.4694], ["Sc", 0.3545, 0.6839, 0.7677], ["O", 0.9097, 0.0884, 0.8935], ["O", 0.3566, 0.2626, 0.0113], ["O", 0.6855, 0.4426, 0.1007], ["Sc", 0.3771, 0.1729, 0.7557], ["Sc", 0.5072, 0.3375, 0.4528], ["O", 0.1665, 0.6222, 0.1636], ["O", 0.8814, 0.3149, 0.4847], ["Sc", 0.5635, 0.0896, 0.3053], ["O", 0.2657, 0.447, 0.3446], ["O", 0.5965, 0.6518, 0.2688], ["O", 0.3313, 0.659, 0.4028], ["O", 0.4459, 0.4824, 0.5286], ["Ba", 0.2962, 0.2532, 0.2419], ["Sc", 0.8864, 0.1558, 0.4069], ["O", 0.7173, 0.5473, 0.5046], ["O", 0.1103, 0.9258, 0.8755], ["O", 0.8152, 0.2983, 0.2571], ["Sc", 0.3727, 0.0361, 0.49], ["O", 0.5136, 0.1197, 0.8277], ["O", 0.8983, 0.0555, 0.1163], ["Sc", 0.9392, 0.2493, 0.8825], ["Sc", 0.1037, 0.013, 0.3077], ["O", 0.3501, 0.6104, 0.9119], ["O", 0.6339, 0.2223, 0.9998], ["O", 0.7517, 0.7295, 0.8347], ["O", 0.2315, 0.0856, 0.3936], ["O", 0.1268, 0.6262, 0.4945]]}, "structure_after_r2scan": {"lattice_angstrom": [[11.869, 0.105, 0.201], [0.105, 11.485, -0.209], [0.201, -0.209, 11.799]], "sites_fractional": [["O", 0.1961, 0.4281, 0.9528], ["Ba", 0.8986, 0.906, 0.7625], ["O", 0.164, 0.3988, 0.5839], ["O", 0.472, 0.9633, 0.0484], ["Sc", 0.5564, 0.5752, 0.1212], ["Ba", 0.9786, 0.7613, 0.1976], ["O", 0.7259, 0.8515, 0.15], ["Sc", 0.9131, 0.8908, 0.485], ["Ba", 0.5628, 0.9041, 0.7681], ["O", 0.2502, 0.5862, 0.6855], ["O", 0.0307, 0.1874, 0.3118], ["Sc", 0.7853, 0.979, 0.2476], ["Sc", 0.5494, 0.8501, 0.1403], ["O", 0.0823, 0.8552, 0.3855], ["O", 0.0206, 0.577, 0.7769], ["O", 0.8526, 0.2948, 0.029], ["Sc", 0.2725, 0.5178, 0.5089], ["Sc", 0.0344, 0.0047, 0.004], ["O", 0.5818, 0.7427, 0.4817], ["O", 0.6439, 0.3293, 0.5447], ["O", 0.3201, 0.3339, 0.7872], ["O", 0.184, 0.8279, 0.6313], ["O", 0.5388, 0.6503, 0.7285], ["O", 0.0762, 0.1827, 0.0226], ["O", 0.2721, 0.0955, 0.8569], ["Sc", 0.4849, 0.1363, 0.0045], ["Sc", 0.7261, 0.6648, 0.3705], ["O", 0.7912, 0.8237, 0.3776], ["O", 0.1187, 0.9463, 0.1422], ["O", 0.7163, 0.0747, 0.3986], ["O", 0.937, 0.0641, 0.5461], ["O", 0.7123, 0.9696, 0.9213], ["O", 0.3527, 0.8736, 0.4366], ["Sc", 0.4616, 0.7629, 0.3568], ["Sc", 0.8513, 0.4529, 0.1522], ["Sc", 0.6481, 0.2841, 0.1721], ["Sc", 0.2341, 0.9414, 0.7587], ["O", 0.9554, 0.768, 0.5947], ["O", 0.6001, 0.3566, 0.3264], ["O", 0.4198, 0.7368, 0.1863], ["Sc", 0.2068, 0.2448, 0.926], ["O", 0.2938, 0.07, 0.6376], ["Sc", 0.0887, 0.6843, 0.6498], ["Sc", 0.179, 0.4364, 0.7539], ["O", 0.5272, 0.0067, 0.5669], ["O", 0.7786, 0.5158, 0.8732], ["O", 0.9274, 0.9913, 0.3308], ["O", 0.0822, 0.2916, 0.7954], ["Sc", 0.7706, 0.1028, 0.0095], ["Ba", 0.8585, 0.4546, 0.6665], ["O", 0.496, 0.1921, 0.1806], ["Sc", 0.3089, 0.576, 0.244], ["Sc", 0.9623, 0.2227, 0.1612], ["Ba", 0.2859, 0.8215, 0.0288], ["O", 0.3552, 0.8357, 0.8092], ["O", 0.6923, 0.1058, 0.1789], ["Sc", 0.9055, 0.6341, 0.8972], ["Sc", 0.754, 0.8218, 0.9861], ["O", 0.7555, 0.925, 0.5997], ["Sc", 0.6485, 0.9174, 0.4796], ["O", 0.8033, 0.2889, 0.8], ["O", 0.9213, 0.797, 0.9805], ["Sc", 0.5679, 0.5962, 0.5671], ["Sc", 0.7474, 0.3904, 0.4074], ["O", 0.9425, 0.5651, 0.0478], ["O", 0.5481, 0.9248, 0.3067], ["O", 0.0232, 0.3912, 0.1701], ["Sc", 0.383, 0.4376, 0.9587], ["Sc", 0.7061, 0.3694, 0.9335], ["O", 0.605, 0.71, 0.0133], ["O", 0.4466, 0.1803, 0.4172], ["Ba", 0.6994, 0.1523, 0.6544], ["O", 0.4108, 0.4873, 0.1282], ["O", 0.5557, 0.4658, 0.9222], ["O", 0.8411, 0.5452, 0.3003], ["Sc", 0.6338, 0.6148, 0.8658], ["Ba", 0.1156, 0.1838, 0.5778], ["Sc", 0.098, 0.5022, 0.0708], ["Ba", 0.0397, 0.4447, 0.3837], ["Sc", 0.2107, 0.7869, 0.4625], ["Sc", 0.3677, 0.6662, 0.7728], ["O", 0.9127, 0.0838, 0.8948], ["O", 0.356, 0.26, 0.0092], ["O", 0.6856, 0.4485, 0.1061], ["Sc", 0.3785, 0.1703, 0.7526], ["Sc", 0.5067, 0.3364, 0.4634], ["O", 0.1657, 0.6211, 0.1709], ["O", 0.8794, 0.316, 0.4872], ["Sc", 0.5641, 0.0996, 0.3056], ["O", 0.2618, 0.4418, 0.3443], ["O", 0.5995, 0.6487, 0.2679], ["O", 0.3343, 0.6552, 0.3976], ["O", 0.444, 0.4888, 0.5314], ["Ba", 0.2949, 0.2429, 0.2425], ["Sc", 0.8858, 0.1503, 0.4133], ["O", 0.7199, 0.5484, 0.5021], ["O", 0.1109, 0.9177, 0.8713], ["O", 0.8158, 0.3027, 0.2553], ["Sc", 0.3709, 0.0356, 0.4872], ["O", 0.5157, 0.1231, 0.8238], ["O", 0.8963, 0.053, 0.1171], ["Sc", 0.9441, 0.2469, 0.884], ["Sc", 0.101, 0.0098, 0.3059], ["O", 0.3519, 0.6064, 0.9192], ["O", 0.637, 0.2239, 0.9999], ["O", 0.762, 0.7296, 0.834], ["O", 0.2286, 0.0801, 0.3919], ["O", 0.1331, 0.6261, 0.4941]]}, "run_times": ["r²SCAN and HSE06 on the channel's crystal in our DFT code (8 atoms): 59 s on 16 vCPUs (AMD EPYC).", "melt and quench of the insulator on the channel with PET-MAD, 10 runs (280 atoms): 749 to 1,735 s each on 16 vCPUs (AMD EPYC, Intel Xeon).", "r²SCAN relaxation of the stack in our DFT code, 10 runs (280 atoms): 552 to 1,532 s each on 16 vCPUs (AMD EPYC, Intel Xeon).", "melt, quench and vibrations of the glass with PET-MAD, on its energy's gradient, 6 runs (108 atoms): 1,756 to 2,033 s each on 4 vCPUs (Intel Xeon).", "r²SCAN relaxation of the glass in our DFT code, 6 runs (108 atoms): 149 to 285 s each on 16 vCPUs (AMD EPYC, Intel Xeon).", "levels of the glass in our DFT code, once with HSE06 and twice with dielectric-dependent PBE0, 6 runs (108 atoms): 293 to 520 s each on 16 vCPUs (AMD EPYC, Intel Xeon)."]}